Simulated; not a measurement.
{"material": "amorphous In₁₃Se₈₇", "nominal_atomic_percent": {"In": 13.0, "Se": 87.0}, "how_its_cells_were_made": "A learned potential (a NEP) cooled 6 melts of about 100 atoms (starting temperature 1200 K) at 0.7 K/ps, under 0.3 GPa, and another, PET-MAD, annealed them. VASP, in r²SCAN+rVV10 without spin, then relaxed each glass's atoms and volume at 0 K. The melts were cooled under a load, which was chosen to bring six trial glasses near their measured densities. So fast a quench leaves more disorder than a real glass has, and the composition may really crystallise or unmix.", "cell": "Number 4 of 6. One cell's values scatter about the glass's.", "atoms_in_the_cell": {"In": 12, "Se": 85}, "structure": {"method": "A learned potential's quench, last relaxed in r²SCAN+rVV10 by our DFT code.", "cubic_cell_side_angstrom": 14.276, "positions_angstrom": {"In": [[2.56, 8.75, 0.67], [7.69, 9.77, 1.49], [13.65, 0.46, 4.25], [5.88, 6.79, 0.4], [2.16, 1.11, 2.01], [6.63, 6.94, 4.49], [13.54, 0.05, 0.03], [6.46, 12.95, 2.48], [1.07, 12.12, 2.97], [2.84, 4.87, 0.88], [8.7, 11.09, 4.75], [10.27, 12.61, 1.49]], "Se": [[0.94, 1.64, 10.71], [9.55, 0.63, 10.86], [13.07, 2.04, 6.22], [8.96, 7.27, 9.32], [13.37, 7.49, 6.11], [9.93, 7.95, 7.24], [1.98, 14.25, 4.39], [7.86, 7.17, 2.22], [12.9, 9.4, 0.15], [0.35, 8.16, 9.28], [2.17, 13.36, 7.98], [6.26, 10.61, 3.65], [3.17, 3.44, 3.15], [3.54, 10.71, 11.09], [12.33, 8.89, 4.55], [5.35, 13.53, 5.99], [10.12, 0.29, 3.16], [7.84, 12.31, 0.4], [13.72, 1.86, 1.95], [5.18, 1.57, 8.79], [8.85, 12.48, 8.03], [0.25, 9.37, 1.82], [1.53, 13.09, 0.56], [8.55, 1.71, 0.42], [14.1, 9.41, 12.34], [4.41, 12.8, 10.37], [12.81, 0.48, 7.99], [12.24, 11.6, 10.1], [11.97, 5.25, 4.14], [5.74, 9.43, 13.88], [3.82, 7.05, 2.16], [6.81, 11.85, 7.21], [8.07, 3.69, 9.39], [11.38, 3.49, 13.32], [2.76, 11.08, 7.64], [9.2, 1.77, 8.79], [6.14, 1.31, 6.63], [13.18, 9.21, 7.81], [14.17, 11.6, 11.64], [8.17, 13.9, 4.3], [9.3, 8.51, 13.52], [12.87, 12.35, 3.69], [0.84, 3.92, 11.12], [5.38, 9.27, 10.69], [11.45, 5.83, 13.52], [1.73, 4.8, 6.34], [13.81, 6.19, 13.52], [9.89, 5.22, 9.8], [1.73, 2.8, 7.59], [9.58, 2.79, 5.45], [10.52, 11.99, 6.4], [1.17, 4.15, 4.19], [2.76, 10.36, 3.84], [4.65, 0.02, 13.58], [7.41, 0.32, 11.72], [4.66, 6.99, 7.66], [13.04, 6.68, 10.31], [10.92, 9.78, 10.48], [4.07, 2.09, 12.75], [5.71, 9.0, 8.4], [8.08, 8.67, 6.01], [5.92, 4.16, 1.15], [11.46, 13.02, 13.61], [7.76, 6.95, 12.67], [4.97, 0.65, 1.6], [4.08, 10.86, 0.52], [4.25, 7.58, 5.44], [13.34, 0.69, 11.7], [10.48, 4.85, 5.97], [7.18, 3.26, 13.66], [2.02, 2.54, 13.88], [10.5, 2.85, 1.12], [6.71, 12.45, 10.96], [7.84, 3.34, 3.92], [3.9, 5.82, 12.84], [2.37, 7.62, 12.58], [13.5, 4.58, 9.46], [11.13, 7.22, 3.27], [3.7, 3.37, 8.8], [6.3, 4.49, 5.22], [10.13, 10.26, 2.64], [1.53, 10.19, 5.86], [0.23, 5.67, 1.38], [9.23, 10.38, 12.08], [14.1, 12.93, 7.51]]}}, "density": {"method": "The volume that VASP's r²SCAN+rVV10 gave after the learned potential's quench.", "known_error": "It was about 4% under the measured density in 32 chalcogenide glasses and films.", "g_per_cm3": 4.62}, "thermal_conductivity": {"method": "Calculated by the harmonic theory of Allen and Feldman, in r²SCAN+rVV10 without spin, by our plane-wave PAW DFT code. That relaxed the cell's atoms again at its volume, to 0.003 eV/Å, and found its force constants by perturbation theory, at 300 eV and Γ. They were interpolated to 4×4×4 wavevectors. The long-ranged forces of the Born charges are left out in this cell, where the filled and empty levels at that k-point, which may be a defect's, lie within 0.5 eV, and the levels there are smeared by 0.05 eV. A mode's diffusivity sums its couplings to the others by the heat flux, and we gave that sum's delta function a Gaussian's standard deviation of 0.35 meV, which is four spacings of the lower half of the modes. The modes have Bose–Einstein statistics, and the structure is frozen at every temperature. Anharmonicity, the long free paths of sound waves, any electrons' heat and a film's interfaces are left out.", "known_error": "It usually reads low, and it failed its check on changes. For about 35 chalcogenide glasses and films at room temperature, it gave a median of about 0.75 of the measured value, and 0.6 to 1.15 for eight in ten. Most bulk selenides read about 0.7, as did Ge₂Sb₂Te₅, the best-measured film, while one laboratory's films and two Te-rich glasses mostly read high. It followed the changes among bulk Ge–Ga–Se glasses, but among like tellurides it did worse than assuming none. Other temperatures are unchecked, and many such glasses soften or crystallise below 600 K.", "at_300_k_w_per_m_k": 0.133, "along_x_y_and_z_at_300_k_w_per_m_k": [0.124, 0.148, 0.127], "by_temperature_w_per_m_k": {"100 K": 0.125, "150 K": 0.13, "200 K": 0.132, "250 K": 0.133, "300 K": 0.133, "400 K": 0.134, "500 K": 0.134, "600 K": 0.134}}, "run_times": ["r²SCAN+rVV10 relaxation, perturbation theory and Allen–Feldman sums in our DFT code (97 atoms): 869 s on 16 vCPUs (AMD EPYC)."]}